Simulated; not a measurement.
{"formula": "K3B5O8(OH)2", "space_group": "Fdd2", "property": "Bader charges", "method": {"name": "r²SCAN, with Bader's analysis of the density", "program": "our DFT code", "known_error": "In our tests on over 100 crystals, our DFT code's and VASP's mean charges of an element differed by 0.01 e in the median, and by about 0.3 e at most, in perchlorates, where our DFT code's match a calculation with all the electrons."}, "notes": ["Sites are numbered by element in the order of the structure's list, and are given only where an element's atoms differ by 0.05 e or more.", "A Bader charge is not an oxidation state: in a salt it's usually smaller, and in an alloy it also counts how the atoms share the space.", "Our own script averages the atoms' charges, and gives any maximum of the density on a bond between two like atoms of a non-metal or metalloid to those atoms.", "The remaining notes are on the crystal's structure and ground state.", "The gap in r²SCAN is typically 20 to 30% too narrow, by our tests."], "structure": {"cell": {"a": 13.794, "b": 19.326, "c": 7.618}, "sites": [["K", "8a", 0, 0, 0], ["K", "16b", 0.0138, 0.2185, 0.0233], ["H", "16b", 0.1055, 0.36, 0.3301], ["B", "8a", 0, 0, 0.4933], ["B", "16b", 0.0468, 0.3818, 0.0916], ["B", "16b", 0.0689, 0.1077, 0.3546], ["O", "16b", 0.0043, 0.1477, 0.4546], ["O", "16b", 0.0531, 0.4516, 0.1101], ["O", "16b", 0.0693, 0.0371, 0.3804], ["O", "16b", 0.0889, 0.3366, 0.2066], ["O", "16b", 0.123, 0.39, 0.4909]], "relaxed_in": "r²SCAN", "starting_structure": "a calculated one from the Open Quantum Materials Database"}, "values": {"mean_charges_e": {"K": 0.89, "H": 0.65, "B": 2.42, "O": -1.6}, "charges_of_unlike_sites_e": {"O1": -1.65, "O2": -1.63, "O3": -1.64, "O4": -1.53, "O5": -1.57}, "mean_basin_volumes_Å3": {"K": 20.4, "H": 1.1, "B": 1.6, "O": 18.2}}, "ground_state": {"method": "r²SCAN", "program": "our DFT code", "energy_above_hull_meV_per_atom": 3, "magnetic_order": "none"}, "run_times": {"this_property": ["Our DFT code, r²SCAN single point with Bader charges (40 atoms, 5×5×5 k-mesh): 60 s on 16 vCPUs (Intel Xeon)."]}}